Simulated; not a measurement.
{"formula": "NiPtNbO6", "space_group": "P4_2nm", "property": "orbital make-up of the electronic states", "method": {"name": "r²SCAN+U (U = 2.4 eV on Ni), with Löwdin's projections of the states", "program": "our DFT code", "known_error": "In our tests on eleven compounds of Cr to Ni, VASP's U, which acts on other orbitals than our DFT code's, gave the d states 1 to 9 points more of the valence edge, in one made the lowest empty state another band's, and moved the d states' centre up by up to 0.4 eV and the anion's p down by up to 0.6 in the five where those were compared, while another choice of orbitals often changes a share by 10 to 60% of itself."}, "notes": ["Our DFT code projects the states on free atoms' orbitals, made orthogonal by Löwdin's method, and our own script averages over energy, so counts and shares are approximate.", "A shell's centre is the mean energy of the middle 80% of its filled states, over all its element's atoms, and its marks are the means around their 10% and 90% points. Its count includes its share of the bonds, so a formally empty shell has one too.", "What a shell has below the lowest energy that is counted, as in the 2s bands of N, O and F, is left out, so its count can be short.", "Energies are from the Fermi level, and states are counted down to −12 eV. A shell may have gaps between its marks, so its centre is a mean and needn't be a level. Weight in a distant band can pull a mark far out, and the centre too.", "The U lowers the filled states of the shell that it acts on and raises the empty ones, so these figures depend on its size.", "Densities of states are of both spins, and are converged to about 5%, except beside narrow peaks and in dips. Those at the Fermi level are averaged over about 0.1 eV, so beside a steep edge they take in its tail.", "The rest of the states lies in shells that aren't named, such as most elements' outer s, or in no orbital, as between the atoms. Most metals' empty p shells aren't projected on, so their neighbours' counts and shares take in part of that weight.", "These states are calculated without spin–orbit coupling, which would split Pt 5d.", "The remaining notes are on the crystal's structure and ground state.", "r²SCAN+U can choose the wrong magnetic order, or give one to a crystal that really has none."], "caution": "The crystal's structure or ground state is in some doubt; see the notes after the results.", "values": {"filled_shells": {"Ni 3d": {"electrons_per_atom": 8.1, "centre_eV": -2.92, "lower_mark_eV": -5.6, "upper_mark_eV": -1.1}, "Pt 5d": {"electrons_per_atom": 7.3, "centre_eV": -4.38, "lower_mark_eV": -7.0, "upper_mark_eV": -0.6}, "Nb 4d": {"electrons_per_atom": 2.5, "centre_eV": -4.35, "lower_mark_eV": -7.0, "upper_mark_eV": -1.5}, "O 2p": {"electrons_per_atom": 4.9, "centre_eV": -3.43, "lower_mark_eV": -6.5, "upper_mark_eV": -0.9}}, "states_at_the_fermi_level_per_eV_per_atom": 0.3, "mean_states_per_eV_per_atom_in_ranges_from_the_fermi_level": {"−1.5 to 0 eV": 0.7, "−0.3 to 0 eV": 0.48, "0 to 0.3 eV": 0.29, "0 to 1.5 eV": 0.074}, "shares_at_the_fermi_level_percent": {"O 2p": 60, "Pt 5d": 27, "Ni 3d": 7, "Nb 4d": 3, "the rest": 2}, "states_at_the_fermi_level_per_eV_per_atom_of_its_element": {"Ni 3d": 0.2, "Pt 5d": 0.75, "Nb 4d": 0.075, "O 2p": 0.27}}, "structure": {"cell": {"a": 4.657, "c": 9.166}, "sites": [["Ni", "2a", 0, 0, 0], ["Pt", "2a", 0, 0, 0.3338], ["Nb", "2a", 0, 0, 0.673], ["O", "4c", 0.1902, 0.1902, 0.5024], ["O", "4c", 0.1948, 0.1948, 0.1706], ["O", "4c", 0.2038, 0.2038, 0.8273]], "relaxed_in": "r²SCAN+U (U = 2.4 eV on Ni)", "starting_structure": "a calculated one from the Alexandria database"}, "ground_state": {"method": "r²SCAN+U", "program": "our DFT code", "energy_above_hull_meV_per_atom": 61, "magnetic_order": "ferromagnetic", "kind_of_order_is_decided_in_this_method": false}, "notes_on_the_results": {"notes": ["Within 1.5 eV of the Fermi level the density of states, per eV and atom and averaged over about 0.1 eV, is highest (0.93) at −1.20 eV. Within 1.5 eV of the Fermi level it is lowest (0.000) at +1.10 eV.", "The remaining notes are on the crystal's structure and ground state.", "The magnetic order is undecided, since the lowest states are too close to rank with confidence.", "The electrons with a U may settle in several states, and this is the lowest that a search found in this cell.", "The crystal comes out as a metal with its U, which suits insulators: a U favours moments, and an order of charges or orbitals that would open a gap can be missed.", "Spin–orbit coupling takes the ground state's density of states at the Fermi level from 0.30 to 0.43 per eV per atom."]}, "run_times": {"this_property": ["Our DFT code, r²SCAN+U single point with density of states (18 atoms, 256 k-points, 1,372-point k-mesh for the density of states, spin-polarised): 1.7 min on 16 vCPUs (AMD EPYC)."]}}